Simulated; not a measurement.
{"formula": "CaZn2Al3", "space_group": "P6/mmm", "property": "relaxed structure and formation energy", "method": {"name": "r²SCAN", "program": "dft", "known_error": "On alloys and other crystals with few anions or none in our tests, it missed measured formation enthalpies by 0.05 eV per atom and volumes by 1.5% on average. Its competing phases and elements may have used any of our builds. Put on one zero, their energies agreed within 0.13 meV per atom in nine of ten, but about one magnetic run in fifty ended in another state."}, "notes": ["A learned potential took the relaxation's first steps, and DFT finished it. No distortion of lower symmetry was looked for, except any that an order of spins or orbitals brings, so the crystal may be unstable against one.", "The hull is built from a list of measured and predicted phases of these elements, in the same method. Most of those were relaxed by a learned potential and then loosely by DFT, which in a few left the potential's cell as it was.", "The states at the Fermi level are averaged over about 0.1 eV.", "The formation energy is relative to fcc Ca, hcp Zn and fcc Al.", "Our list of phases has no other structure of this formula, so none was compared."], "structure": {"cell": {"a": 5.554, "c": 4.178}, "sites": [["Ca", "1a", 0, 0, 0], ["Zn", "2c", "1/3", "2/3", 0], ["Al", "3g", 0.5, 0, 0.5]], "relaxed_in": "r²SCAN", "before_relaxation": {"source": "a calculated one from the Alexandria database", "space_group": "P6/mmm", "cell": {"a": 5.556, "c": 4.294}, "sites": [["Ca", "1a", 0, 0, 0], ["Zn", "2c", "1/3", "2/3", 0], ["Al", "3g", 0.5, 0, 0.5]]}}, "values": {"formation_energy_eV_per_atom": -0.218, "energy_above_hull_meV_per_atom": 63, "cohesive_energy_eV_per_atom": 2.85, "band_gap_eV": 0.0, "states_at_fermi_level_per_eV_per_atom": 0.43, "unenhanced_sommerfeld_coefficient_mJ_per_K2_per_mol_of_atoms": 1.01, "density_g_per_cm3": 3.75, "volume_Å3_per_atom": 18.61, "magnetic_order": "none", "dimensions_of_bonding": 3, "is_polar": false, "nearest_neighbours_Å": {"Zn–Al": 2.63, "Ca–Zn": 3.21}, "neighbours": {"Ca": "6 Zn at 3.21 Å and 12 Al at 3.48 Å", "Zn": "6 Al at 2.63 Å, 3 Zn at 3.21 Å and 3 Ca at 3.21 Å", "Al": "4 Zn at 2.63 Å, 4 Al at 2.78 Å and 4 Ca at 3.48 Å [icosahedron]"}, "lowest_mixture_of_other_formulas": [{"formula": "CaZn2Al2", "space_group": "I4/mmm", "share_of_atoms": 0.833, "formation_energy_eV_per_atom": -0.338, "structure_is_from": "the Materials Project"}, {"formula": "Al", "share_of_atoms": 0.167}], "energy_above_that_mixture_meV_per_atom": 63}, "notes_on_the_results": {"notes": ["No lower state came from starting with parallel spins."]}, "run_times": {"relaxation_and_ground_state": ["The learned potential PET-MAD, first guess at the structure, which DFT may not use (6 atoms): 13 s on 4 vCPUs (AMD EPYC).", "r²SCAN single point, 5 runs (6 atoms): from 4 s (96 k-points, spin-polarised) to 8 s (441 k-points, spin-polarised, light settings) on 4 vCPUs (AMD EPYC), summing to 31 s.", "r²SCAN relaxation (6 atoms, 441 k-points, 5 steps): 9 s on 4 vCPUs (AMD EPYC).", "r²SCAN relaxation (6 atoms, 972 k-points, 4 steps): 7 s on 16 vCPUs (AMD EPYC).", "r²SCAN single point with band energies (6 atoms, 490 k-points, bands at 171 k-points): 12 s on 4 vCPUs (AMD EPYC).", "Together these used 6.2 vCPU-minutes."]}}